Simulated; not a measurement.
{"formula": "NaBa3SbO6", "space_group": "R-3c", "property": "dielectric response", "method": {"name": "r²SCAN perturbation theory, at 0 K", "program": "dft", "known_error": "In our tests against measurements, in r²SCAN, electronic permittivities of main-group and closed-shell compounds were typically 4% too high (65 crystals), and static ones under 20 were 4% off (85, mostly measured at room temperature)."}, "notes": ["The indices and the reflectance, at normal incidence, hold well below the gap and above the vibrations, and the polarisability is by Clausius and Mossotti's relation. A single permittivity is a mean over directions, and the single index and the reflectance follow from the mean electronic permittivity. The principal indices are listed lowest first, and the birefringence is their spread.", "Tensors have x along a and y in the plane of a and b, and a Born tensor is that of the atom at its site's listed position, with a row for each direction of the field.", "The listed frequencies are harmonic, at Γ and transverse, with each degenerate set given once. Stability away from Γ wasn't calculated.", "The values leave out spin–orbit coupling.", "The remaining notes are on the crystal's structure and ground state.", "The gap in r²SCAN is typically 20 to 30% too narrow, by our tests."], "values": {"static_permittivity": 14.0, "electronic_permittivity": 3.66, "ionic_permittivity": 10.3, "refractive_index": 1.91, "principal_refractive_indices": [1.884, 1.927, 1.927], "birefringence": 0.043, "reflectance_below_the_gap": 0.098, "electronic_polarisability_Å3_per_formula_unit": 20.5, "static_permittivity_tensor": [[14.9, 0, 0], [0, 14.9, 0], [0, 0, 12.1]], "electronic_permittivity_tensor": [[3.71, 0, 0], [0, 3.71, 0], [0, 0, 3.55]], "born_charges_e": [{"site": "Na", "mean": 1.03, "tensor": [[0.91, 0, 0], [0, 0.91, 0], [0, 0, 1.27]]}, {"site": "Ba", "mean": 2.69, "tensor": [[2.67, 0, 0], [0, 2.83, 0.4], [0, 0.44, 2.58]]}, {"site": "Sb", "mean": 4.51, "tensor": [[4.73, -0.01, 0], [0.01, 4.73, 0], [0, 0, 4.06]]}, {"site": "O", "mean": -2.27, "tensor": [[-2.18, 0.19, -0.23], [0.18, -2.45, 0.47], [-0.23, 0.46, -2.18]]}], "infrared_active_frequencies_cm-1": [80, 85, 113, 125, 155, 163, 185, 236, 276, 284, 301, 334, 366, 385, 503, 513, 531], "permittivity_that_each_adds": [0.12, 0.31, 0.8, 1.11, 2.12, 2.08, 0.12, 0.01, 0.62, 0.0, 0.0, 1.58, 0.58, 0.28, 0.03, 0.21, 0.34], "other_optical_frequencies_cm-1": [85, 89, 94, 110, 112, 124, 140, 153, 161, 179, 183, 199, 213, 267, 271, 363, 372, 383, 409, 412, 464, 505, 539, 606, 608], "highest_polar_longitudinal_frequency_cm-1": 604}, "structure": {"cell": {"a": 10.283, "c": 11.958}, "sites": [["Na", "6a", 0, 0, 0.25], ["Ba", "18e", 0.3502, 0, 0.25], ["Sb", "6b", 0, 0, 0], ["O", "36f", 0.0176, 0.1677, 0.4012]], "relaxed_in": "r²SCAN", "starting_structure": "a calculated one from the Materials Project"}, "ground_state": {"method": "r²SCAN", "program": "dft", "energy_above_hull_meV_per_atom": 0, "magnetic_order": "none"}, "notes_on_the_results": {"notes": ["Of the 10.3 that the ions add to the mean permittivity, 2.12 comes from the vibration at 155 cm⁻¹ (kinetic energy 53% Sb, 32% O and 14% Ba), 2.08 from that at 163 cm⁻¹ (39% Ba, 29% O, 18% Sb and 14% Na) and 1.58 from that at 334 cm⁻¹ (59% O and 37% Sb). The lowest vibration that adds 0.1 or more is at 80 cm⁻¹ (98% Ba), and adds 0.12. The polar vibrations' mean frequency, weighted by what each adds and taken over inverse squares, is 162 cm⁻¹.", "The lowest optical vibration's kinetic energy is 98% Ba, and the highest one's 100% O.", "The structure's symmetry forbids piezoelectricity."]}, "run_times": {"this_property": ["r²SCAN DFPT Γ-point phonons, permittivity and Born charges with their ground state (22 atoms, 32 k-points, further k-points of its own for the field's response): 69 s on 16 vCPUs (Intel Xeon)."]}}